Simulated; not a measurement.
{"formula": "CoGeS", "space_group": "P2_1/c", "property": "Seebeck coefficient against doping and temperature", "of": {"carriers": "holes"}, "method": {"name": "Boltzmann equation at a constant relaxation time, on r²SCAN's bands with spin–orbit coupling", "program": "The DFT code and BoltzTraP2 26.3.1", "known_error": "In our tests on 18 doped crystals with gaps under 1 eV in r²SCAN, it missed 76 measured coefficients by 24 μV/K in the median, and nine in ten by under 100."}, "notes": ["BoltzTraP2 interpolated the bands from 482 k-points that symmetry leaves distinct, and misses further points near the edges by about 1 meV.", "The undoped values hang on the gap, and the coefficient above all on the assumption that electrons and holes have the same relaxation time.", "Each mass is that of one parabolic band with as many holes and the same conductivity or Seebeck coefficient. Those are of the holes alone, and count the undoped crystal's own among them.", "The values without an axis are for grains of all orientations side by side. In so low a symmetry the axes are the conductivity's principal ones, which are found anew at each doping and temperature.", "While one sign of carrier conducts, the coefficient depends on how the relaxation time changes with energy, and not on its length. The second set of values has scattering in proportion to the density of states, which in doped crystals missed measurements by more, nearly always falling short, and sometimes had the wrong sign.", "The highest power factor is sought among the dopings of 10¹⁷ to 10²¹ per cm³ that give the coefficient the carriers' own sign, and leave the Fermi level within 0.5 eV of the gap.", "Doping only moves the Fermi level in the static crystal's bands, which is crude at 10²¹ per cm³. Phonon drag and polarons are left out, and whether the crystal can be so doped or so heated isn't calculated."], "caution": "Some of these results are doubtful; see the notes after them.", "structure": {"cell": {"a": 5.699, "b": 5.673, "c": 5.723, "beta": 112.07}, "sites": [["Co", "4e", 0.2082, 0.0106, 0.1983], ["Ge", "4e", 0.3555, 0.6344, 0.1257], ["S", "4e", 0.1534, 0.1296, 0.8191]], "relaxed_in": "r²SCAN", "starting_structure": "a calculated one from the Alexandria database"}, "values": {"net_doping_per_cm3": [1e+18, 1e+19, 1e+20, 1e+21], "seebeck_coefficient_microvolt_per_K": {"300 K": [318, 326, 160, 54], "600 K": [151, 174, 222, 97], "900 K": [100, 106, 150, 132]}, "seebeck_coefficient_with_scattering_by_density_of_states_microvolt_per_K": {"300 K": [362, 250, 98, 4], "600 K": [214, 211, 157, 27], "900 K": [147, 147, 143, 55]}, "seebeck_coefficient_by_axis_microvolt_per_K": {"best conducting": {"300 K": [352, 327, 160, 59], "600 K": [181, 203, 232, 102], "900 K": [135, 141, 177, 136]}, "second": {"300 K": [356, 316, 148, 41], "600 K": [179, 195, 210, 81], "900 K": [29, 36, 155, 121]}, "third": {"300 K": [184, 342, 178, 58], "600 K": [68, 100, 218, 105], "900 K": [117, 122, 98, 136]}}, "conductivity_over_relaxation_time_1e18_per_ohm_m_s": {"300 K": [0.11, 0.47, 4.7, 37], "600 K": [1.9, 2.1, 4.7, 33], "900 K": [6.3, 6.4, 7.6, 28]}, "conductivity_over_relaxation_time_by_axis_1e18_per_ohm_m_s": {"best conducting": {"300 K": [0.15, 0.65, 6.4, 54], "600 K": [2.6, 2.8, 6.5, 48], "900 K": [8.5, 8.6, 11, 41]}, "second": {"300 K": [0.11, 0.5, 4.7, 30], "600 K": [1.7, 1.9, 4.3, 26], "900 K": [5.4, 5.4, 6.3, 22]}, "third": {"300 K": [0.07, 0.26, 2.9, 27], "600 K": [1.5, 1.6, 3.2, 24], "900 K": [5.1, 5.2, 6.1, 21]}}, "undoped_seebeck_coefficient_microvolt_per_K": {"300 K": 244, "600 K": 148, "900 K": 99}, "undoped_seebeck_coefficient_with_scattering_by_density_of_states_microvolt_per_K": {"300 K": 375, "600 K": 214, "900 K": 147}, "undoped_seebeck_coefficient_by_axis_microvolt_per_K": {"best conducting": {"300 K": 289, "600 K": 179, "900 K": 134}, "second": {"300 K": 312, "600 K": 177, "900 K": 28}, "third": {"300 K": 66, "600 K": 65, "900 K": 117}}, "undoped_conductivity_over_relaxation_time_1e18_per_ohm_m_s": {"300 K": 0.088, "600 K": 1.9, "900 K": 6.3}, "undoped_conductivity_over_relaxation_time_by_axis_1e18_per_ohm_m_s": {"best conducting": {"300 K": 0.11, "600 K": 2.5, "900 K": 8.5}, "second": {"300 K": 0.088, "600 K": 1.7, "900 K": 5.4}, "third": {"300 K": 0.062, "600 K": 1.5, "900 K": 5.1}}, "undoped_carriers_of_each_sign_per_cm3": {"300 K": 1.5e+18, "600 K": 3.5e+19, "900 K": 1.4e+20}, "fermi_level_below_the_valence_band_top_eV": {"300 K": [-0.06, -0.02, 0.06, 0.22], "600 K": [-0.05, -0.04, 0.02, 0.2], "900 K": [-0.04, -0.03, 0.0, 0.16]}, "conductivity_mass_in_electron_masses": {"300 K": [0.62, 0.61, 0.6, 0.76], "600 K": [0.67, 0.67, 0.68, 0.86], "900 K": [0.83, 0.83, 0.84, 1.0]}, "seebeck_mass_in_electron_masses": {"300 K": [1.3, 1.3, 1.4, 1.8], "600 K": [1.6, 1.6, 1.6, 1.7], "900 K": [1.7, 1.7, 1.7, 1.8]}, "highest_power_factor_over_relaxation_time_1e10_W_per_m_K2_s": {"300 K": 13, "600 K": 35, "900 K": 49}, "doping_at_that_power_factor_per_cm3": {"300 K": 2e+20, "600 K": 5e+20, "900 K": 9e+20}, "seebeck_coefficient_at_that_power_factor_microvolt_per_K": {"300 K": 110, "600 K": 138, "900 K": 138}, "gap_of_these_bands_eV": 0.21}, "ground_state": {"method": "r²SCAN", "program": "dft", "energy_above_hull_meV_per_atom": 22, "magnetic_order": "none"}, "notes_on_the_results": {"notes": ["The undoped crystal's own electrons and holes change the coefficient by 10 μV/K or more up to 10¹⁸ per cm³ at 300 K, up to 10²⁰ at 600 K and up to 10²⁰ at 900 K, and the second set's often at heavier doping and lower temperature too. Those values hang on the gap, and on giving electrons and holes the same relaxation time. r²SCAN usually makes a gap too narrow. HSE06 gives these bands a gap of 0.39 eV.", "The bands have a gap of 0.21 eV, against a gap of 0.22 eV without spin–orbit coupling.", "Within 0.3 eV of their top, the valence bands have maxima at the zone-boundary point k = (0.5, 0.5, −0.5) (one valley), at the zone-boundary point k = (0.5, 0.5, −0.5) (one valley, 0.02 eV lower) and at a point near k = (0.35, 0, 0.24) (2 valleys, 0.06 eV lower). Here k is in the reciprocal axes of the conventional cell. Valleys with a barrier of under 15 meV between them count as one.", "The remaining notes are on the crystal's structure and ground state.", "Learned potentials relaxed some other structures of this formula and put them higher, and DFT didn't calculate them, so one may still be lower.", "In r²SCAN, a gap as narrow as this crystal's is often half the real one, or less."]}, "run_times": {"this_property": ["r²SCAN+SOC single point with band energies, 4 runs (12 atoms, 5×5×5 k-mesh): from 22 s (bands at 150 k-points) to 68 s (bands at 145 k-points) on 16 vCPUs, summing to 2.9 min.", "BoltzTraP2, band interpolation and Boltzmann transport (12 atoms, 11 bands, 482 irreducible k-points): 6 s on 4 vCPUs (AMD EPYC).", "BoltzTraP2, band interpolation and search for valleys (12 atoms, 11 bands, 482 irreducible k-points): 4 s on 4 vCPUs (AMD EPYC).", "Together these used 46 vCPU-minutes."]}}